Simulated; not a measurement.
{"formula": "Zn2Fe3CrO8", "space_group": "R-3m", "property": "dielectric response", "method": {"name": "r²SCAN+U (U = 2.5 eV on Fe and 1 eV on Cr) finite displacements for the vibrations and the Born charges, by forces and Berry phases, and HSE06 perturbation theory for the electronic permittivity, at 0 K, in its magnetic order", "program": "dft", "known_error": "In our tests of this method on magnetic insulators in which HSE06 gave a value, most of them with a U, the electronic permittivity was typically 5% from the measured one (12 crystals, whose mean errors reached 10%), and the static one typically 7% (15, many measured at room temperature, whose mean errors reached 21%)."}, "notes": ["Perturbation theory here doesn't take r²SCAN with spin, so the electronic permittivity is HSE06's, on the same structure.", "The indices and the reflectance, at normal incidence, hold well below the gap and above the vibrations, and the polarisability is by Clausius and Mossotti's relation. A single permittivity is a mean over directions, and the single index and the reflectance follow from the mean electronic permittivity. The principal indices are listed lowest first, and the birefringence is their spread.", "Tensors have x along a and y in the plane of a and b, and a Born tensor is that of the atom at its site's listed position, with a row for each direction of the field. An element's sites are numbered in the structure's order.", "The listed frequencies are harmonic, at Γ and transverse, with each degenerate set given once. Stability away from Γ wasn't calculated.", "The remaining notes are on the crystal's structure and ground state.", "In our tests on oxides, the gap in r²SCAN with a U missed measured ones by 0.5 eV on average, and was about as often too wide as too narrow.", "r²SCAN+U can choose the wrong magnetic order, or give one to a crystal that really has none."], "structure": {"cell": {"a": 5.958, "c": 14.552}, "sites": [["Zn", "6c", 0, 0, 0.3745], ["Fe", "9d", 0.5, 0, 0.5], ["Cr", "3a", 0, 0, 0], ["O", "6c", 0, 0, 0.2399], ["O", "18h", 0.1522, 0.8478, 0.0851]], "relaxed_in": "r²SCAN+U (U = 2.5 eV on Fe and 1 eV on Cr)", "starting_structure": "a calculated one from the Materials Project"}, "values": {"static_permittivity": 13.4, "electronic_permittivity": 4.65, "ionic_permittivity": 8.78, "refractive_index": 2.16, "principal_refractive_indices": [2.152, 2.152, 2.164], "birefringence": 0.013, "reflectance_below_the_gap": 0.134, "electronic_polarisability_Å3_per_formula_unit": 19.5, "static_permittivity_tensor": [[14.2, 0, 0], [0, 14.2, 0], [0, 0, 11.9]], "electronic_permittivity_tensor": [[4.63, 0, 0], [0, 4.63, 0], [0, 0, 4.68]], "born_charges_e": [{"site": "Zn", "mean": 2.37, "tensor": [[2.39, 0, 0], [0, 2.39, 0], [0, 0, 2.33]]}, {"site": "Fe", "mean": 3.49, "tensor": [[2.8, 0, 0], [0, 4.57, -0.73], [0, -0.71, 3.09]]}, {"site": "Cr", "mean": 2.71, "tensor": [[2.29, 0, 0], [0, 2.29, 0], [0, 0, 3.57]]}, {"site": "O1", "mean": -2.28, "tensor": [[-2.3, 0, 0], [0, -2.3, 0], [0, 0, -2.26]]}, {"site": "O2", "mean": -2.22, "tensor": [[-2.29, 0.06, -0.02], [0.06, -2.22, 0.01], [-0.11, 0.07, -2.16]]}], "infrared_active_frequencies_cm-1": [149, 163, 177, 234, 317, 338, 369, 389, 417, 444, 485, 542, 548, 643], "permittivity_that_each_adds": [0.08, 0.01, 0.37, 0.76, 2.51, 0.06, 1.98, 1.12, 0.58, 0.74, 0.02, 0.11, 0.42, 0.0], "other_optical_frequencies_cm-1": [124, 176, 180, 338, 350, 379, 392, 463, 466, 578, 584, 670], "highest_polar_longitudinal_frequency_cm-1": 661}, "ground_state": {"method": "r²SCAN+U", "program": "dft", "energy_above_hull_meV_per_atom": 0, "magnetic_order": "ferrimagnetic"}, "notes_on_the_results": {"notes": ["Of the 8.78 that the ions add to the mean permittivity, 2.51 comes from the vibration at 317 cm⁻¹ (kinetic energy 59% Fe, 19% O and 18% Zn), 1.98 from that at 369 cm⁻¹ (72% O and 21% Fe) and 1.12 from that at 389 cm⁻¹ (66% Fe and 31% O). The lowest vibration that adds 0.1 or more is at 177 cm⁻¹ (54% Zn, 23% Cr and 16% O), and adds 0.37. The polar vibrations' mean frequency, weighted by what each adds and taken over inverse squares, is 325 cm⁻¹.", "The lowest optical vibration's kinetic energy is 94% Fe, and the highest one's 100% O.", "The structure's symmetry forbids piezoelectricity.", "For comparison, the crystal was relaxed again and calculated wholly in PBEsol, with a U of 2.8 eV on Cr and 3.5 eV on Fe. Its volume there is 0.4% smaller. Its gap on the k-mesh is then 1.24 eV. That gives a mean electronic permittivity of 5.88 and a static one of 15.6, with the lowest vibration at 114 cm⁻¹. That relaxation, and any run in PBEsol with phonons or Berry phases, count in this record's times, but not in its values."]}, "run_times": {"this_property": ["r²SCAN+U finite-difference Γ-point phonons with their ground state (14 atoms, 5×5×5 k-mesh, spin-polarised): 90 s on 16 vCPUs (AMD EPYC).", "r²SCAN+U single point with Berry-phase polarisation, 12 runs (14 atoms, 5×5×5 k-mesh, spin-polarised): 14 to 60 s each on 4 vCPUs, summing to 8.0 min.", "HSE06 single point (14 atoms, 3×3×3 k-mesh, spin-polarised): 12 s on 16 vCPUs (AMD EPYC).", "HSE06 DFPT permittivity and Born charges with their ground state (14 atoms, 3×3×3 k-mesh, further k-points of its own for the field's response, spin-polarised): 6.8 min on 16 vCPUs (AMD EPYC).", "PBEsol+U single point (14 atoms, 4×4×4 k-mesh, spin-polarised): 17 s on 4 vCPUs (Intel Xeon Platinum 8124M).", "PBEsol+U single point (14 atoms, 7×7×7 k-mesh, spin-polarised): 7 s on 16 vCPUs (AMD EPYC).", "PBEsol+U relaxation (14 atoms, 4×4×4 k-mesh, spin-polarised, 5 steps): 14 s on 4 vCPUs (Intel Xeon 6975P-C).", "PBEsol+U single point with band energies, 2 runs (14 atoms, 7×7×7 k-mesh, spin-polarised): 29 s (bands at 31 k-points) and 43 s (bands at 62 k-points) on 4 vCPUs (Intel Xeon).", "PBEsol+U DFPT Γ-point phonons, permittivity and Born charges with their ground state (14 atoms, 5×5×5 k-mesh, further k-points of its own for the field's response, spin-polarised): 2.0 min on 4 vCPUs (Intel Xeon 6975P-C).", "Together these used 3.1 vCPU-hours."]}}